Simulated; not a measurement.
{"formula": "VF4", "space_group": "Pmna", "property": "refractive index and optical absorption", "method": {"name": "r²SCAN+U+rVV10 by independent particles, moved to HSE06's gap, without excitons, local fields, phonons or spin–orbit coupling", "program": "dft", "known_error": "We have no test on magnets, and in our tests on 54 other crystals with direct gaps over 1.2 eV, it missed the refractive index measured below the gap by 3% on average."}, "notes": ["In a magnet one shift for all transitions is crude, and those within an ion's own shell, which colour many such crystals, are missing. Local fields would lower the index and the absorption most for light polarised perpendicular to its layers. In our tests on four layered semiconductors, that index less the one within the layers was 0.2 to 0.6 too high, so a large birefringence may be half the real one, and a small one many times too small or of the wrong sign.", "The onsets share the error of HSE06's gap. In our tests on 44 magnetic insulators of 3d metals, HSE06 missed the measured gap, mostly an edge of absorption, by 0.7 eV on average, and was usually too wide.", "Coordinates of k are in the reciprocal axes of the conventional cell.", "The remaining notes are on the crystal's structure and ground state.", "In our tests on five chlorides and bromides, the gap in r²SCAN with a U was up to 1.5 eV too narrow. We have tested no fluoride, whose gap may be several eV too narrow.", "r²SCAN+U+rVV10 can choose the wrong magnetic order, or give one to a crystal that really has none.", "A U can give moments to a compound with one d electron that really has none, as it does the metal SrVO₃, and VO₂, whose ions really pair."], "caution": "Some of these results are doubtful; see the notes after them.", "structure": {"cell": {"a": 5.511, "b": 4.808, "c": 4.572}, "sites": [["V", "2a", 0, 0, 0], ["F", "4g", 0.25, 0.1498, 0.25], ["F", "4h", 0, 0.3004, 0.7922]], "relaxed_in": "r²SCAN+U+rVV10 (U = 1 eV on V)", "starting_structure": "a calculated one from the Materials Project"}, "values": {"refractive_index_at_long_wavelengths": 1.68, "electronic_permittivity": 2.83, "refractive_index_at_589_nm": 1.71, "refractive_index_at_589_nm_by_polarisation": {"along a": 1.61, "along b": 1.8, "along c": 1.71}, "birefringence_at_long_wavelengths": 0.179, "birefringence_at_589_nm": 0.192, "abbe_number": 33, "onset_of_direct_absorption_at_1_per_μm_eV": 4.04, "onset_above_band_gap_eV": 0.06, "onset_of_direct_absorption_at_10_per_μm_eV": 4.86, "direct_absorption_at_589_nm_per_μm": 0, "efficiency_of_an_ideal_solar_cell_0.5_μm_thick_by_direct_absorption_percent": 0.0}, "ground_state": {"method": "r²SCAN+U+rVV10", "program": "dft", "energy_above_hull_meV_per_atom": 11, "magnetic_order": "antiferromagnetic"}, "notes_on_the_results": {"notes": ["Every transition is moved up by 1.90 eV, which makes the least direct gap 4.01 eV, as in HSE06. The band gap in HSE06 is 3.98 eV, and without phonons nothing is absorbed between the two.", "The transition across r²SCAN+U+rVV10's least direct gap, at a point near k = (0.5, 0.4, 0.33), is forbidden or nearly so: its Kane energy 2|p|²/m is under 0.01 eV. No transition at that point up to 3.0 eV higher has a mean Kane energy of 1 eV.", "Some polarisation reaches 1 per μm at 4.02 eV, but from 4.28 to 4.76 eV none does, and only at 4.92 eV do they all. By axis, it is first reached at 4.09 eV along a, 4.92 eV along b and 4.02 eV along c. In between, the strongest absorption falls back to 0.00 per μm, at 4.42 eV.", "Up to 11 eV, the mean ε₂, smoothed by 0.1 eV, has 5 peaks, of which the lowest in energy and the most prominent are 0.59 at 4.9 eV, 3.9 at 6.5 eV, 3.8 at 7.2 eV and 3.7 at 10.5 eV.", "A weaker band lies below the main absorption, and the onset at 1 per μm may be either's.", "The remaining notes are on the crystal's structure and ground state.", "The crystal lies 11 meV per atom above another structure of this formula, a measured one (COD 1539645) in space group P2_1/c."]}, "run_times": {"this_property": ["HSE06 single point with band energies (10 atoms, 64 k-points, bands at 3 k-points, spin-polarised): 21 s on 16 vCPUs (AMD EPYC).", "r²SCAN+U+rVV10 single point with independent-particle optics (10 atoms, 300 k-points, 150-point k-mesh for the optics, 79 bands, k·p interpolation between the k-points, spin-polarised): 33 s on 16 vCPUs (AMD EPYC).", "r²SCAN+U+rVV10 single point with independent-particle optics (10 atoms, 300 k-points, 1 k-point for the optics, 25 empty bands, spin-polarised): 23 s on 16 vCPUs (AMD EPYC).", "Together these used 21 vCPU-minutes."]}}